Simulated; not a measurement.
{"formula": "HfAuGa", "space_group": "P-6m2", "property": "surface energy and work function", "of": {"face": "(1 0 -1 0)", "terminations": ["half a plane of Au, with Ga at 1.25 Å beneath it as cut", "half a plane of Au, with Hf at 1.25 Å beneath it as cut"]}, "method": {"name": "r²SCAN on a slab", "program": "dft", "known_error": "In our r²SCAN tests, work functions were 0.2 eV too low on average and up to 0.7 (37 faces of 16 crystals), and five elements' mean surface energies within 21% of measurement; compounds' are untested."}, "notes": ["The surface stress is rough: in our test on one face of a metal, it went from 0.8 to 1.9 N/m with the mesh and the thickness.", "The cut leaves half of one plane on each side, and a face that ends in a whole plane can have very different values.", "The cut breaks 20.7 Hf–Au (2.87 to 3.16 Å), 13.8 Hf–Ga (2.86 to 3.17 Å) and 10.3 Au–Ga (2.55 Å) bonds per nm², for the two new faces together.", "The slab's two sides differ, so its energy and stress are their means, and any pair of numbers is in the order of the terminations.", "The slab is bare and stoichiometric. A learned potential (PET-OMat) chose its cut and starting positions, from which r²SCAN relaxed it, with its middle held. A reconstruction may have been missed, and no other thickness was tried.", "The values leave out spin–orbit coupling.", "The remaining notes are on the crystal's structure and ground state.", "A real form can lie above another if it is made at high pressure or temperature. DFT can also misrank two forms, as r²SCAN puts rutile above anatase, and hcp Co above bcc."], "caution": "The crystal's structure or ground state is in some doubt; see the notes after the results.", "values": {"mean_surface_energy_J_per_m2": 1.88, "work_function_eV": [4.29, 4.83], "mean_tensile_surface_stress_averaged_over_directions_N_per_m": 2.8, "outer_atoms_move_out_from_slab_middle_A": [{"Au": -0.34}, {"Au": 0.02}]}, "structure": {"cell": {"a": 4.323, "c": 6.715}, "sites": [["Hf", "1a", 0, 0, 0], ["Hf", "1b", 0, 0, 0.5], ["Au", "2h", "1/3", "2/3", 0.2114], ["Ga", "2i", "2/3", "1/3", 0.2919]], "relaxed_in": "r²SCAN", "starting_structure": "a calculated one from the Materials Project", "slab": {"atoms": 48, "thickness_A": 15.0, "surface_cell": {"a": 6.72, "b": 8.65, "gamma": 90.0}}}, "ground_state": {"method": "r²SCAN", "program": "dft", "energy_above_hull_meV_per_atom": 12, "magnetic_order": "none"}, "notes_on_the_results": {"notes": ["Another cut of this face gives 1.94 J/m², as the mean of its two sides.", "The remaining notes are on the crystal's structure and ground state.", "The crystal lies 12 meV per atom above another structure of this formula, one from our own calculations in space group P6_3mc."]}, "run_times": {"this_property": ["The learned potential PET-OMat, first guess at the structure, which DFT may not use (6 atoms): 8 s on 4 vCPUs (Intel Xeon).", "The learned potential PET-OMat, screening and relaxations of candidate slabs, 3 runs (at most 112 atoms): from 42 s (1 face) to 4.4 min (12 faces) on 16 vCPUs, summing to 5.8 min.", "r²SCAN relaxation in a fixed cell (12 atoms, 81 k-points, cell with vacuum, 5 steps): 54 s on 4 vCPUs (Intel Xeon Platinum 8259CL).", "r²SCAN relaxation in a fixed cell, 4 runs (cell with vacuum): from 1.9 min (24 atoms, 54 k-points, 5 steps) to 8.8 min (60 atoms, 25 k-points, 7 steps) on 16 vCPUs (Intel Xeon), summing to 17 min.", "r²SCAN single point, 4 runs: from 41 s (6 atoms, 1,690 k-points) to 4.5 min (6 atoms, 1,820 k-points) on 4 vCPUs (Intel Xeon), summing to 8.8 min.", "r²SCAN single point, 6 runs: from 89 s (12 atoms, 980 k-points) to 5.0 min (60 atoms, 49 k-points, cell with vacuum) on 16 vCPUs (Intel Xeon), summing to 16 min.", "Together these used 11 vCPU-hours.", "These runs were for 5 cuts of its faces together."]}}